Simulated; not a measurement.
{"formula": "Ba5Ga5Bi", "space_group": "P-6m2", "property": "relaxed structure and formation energy", "method": {"name": "r²SCAN", "program": "dft", "known_error": "On alloys and other crystals with few anions or none in our tests, it missed measured formation enthalpies by 0.05 eV per atom and volumes by 1.5% on average. Its competing phases and elements may have used any of our builds. Put on one zero, their energies agreed within 0.13 meV per atom in nine of ten, but about one magnetic run in fifty ended in another state."}, "notes": ["A learned potential took the relaxation's first steps, and DFT finished it. No distortion of lower symmetry was looked for, except any that an order of spins or orbitals brings, so the crystal may be unstable against one.", "The values with spin–orbit coupling rest on a further run, with no atom moved. All the others leave it out.", "The hull is built from a list of measured and predicted phases of these elements, in the same method. Most of those were relaxed by a learned potential and then loosely by DFT, which in a few left the potential's cell as it was.", "Without spin–orbit coupling, which lowers free atoms of Tl, Pb, Bi and Po, the cohesive energy is too high.", "The states at the Fermi level are averaged over about 0.1 eV.", "A label such as Ba1 counts that element's sites, in the structure's order.", "The formation energy is relative to bcc Ba, α-Ga and rhombohedral Bi.", "Our list of phases has no other structure of this formula, so none was compared."], "structure": {"cell": {"a": 6.024, "c": 11.002}, "sites": [["Ba", "1a", 0, 0, 0], ["Ba", "2h", "1/3", "2/3", 0.33], ["Ba", "2i", "2/3", "1/3", 0.2218], ["Ga", "2g", 0, 0, 0.3271], ["Ga", "3k", 0.8187, 0.1813, 0.5], ["Bi", "1c", "1/3", "2/3", 0]], "relaxed_in": "r²SCAN", "before_relaxation": {"source": "a calculated one, made by putting other elements into a structure from the Materials Project or the Crystallography Open Database and relaxing it with the learned potential PET-OMat", "space_group": "P-6m2", "cell": {"a": 6.107, "c": 11.081}, "sites": [["Ba", "1a", 0, 0, 0], ["Ba", "2h", "1/3", "2/3", 0.3322], ["Ba", "2i", "2/3", "1/3", 0.2167], ["Ga", "2g", 0, 0, 0.3195], ["Ga", "3k", 0.8227, 0.1773, 0.5], ["Bi", "1c", "1/3", "2/3", 0]]}}, "values": {"formation_energy_eV_per_atom": -0.673, "energy_above_hull_meV_per_atom": 16, "cohesive_energy_eV_per_atom": 3.1, "band_gap_eV": 0.0, "states_at_fermi_level_per_eV_per_atom": 0.23, "unenhanced_sommerfeld_coefficient_mJ_per_K2_per_mol_of_atoms": 0.55, "density_g_per_cm3": 5.98, "volume_Å3_per_atom": 31.43, "magnetic_order": "none", "formation_energy_with_spin_orbit_eV_per_atom": -0.669, "band_gap_with_spin_orbit_eV": 0.0, "states_at_fermi_level_with_spin_orbit_per_eV_per_atom": 0.23, "dimensions_of_bonding": 3, "is_polar": false, "nearest_neighbours_Å": {"Ga–Ga": 2.68, "Ba–Ga": 3.45, "Ba–Bi": 3.48}, "neighbours": {"Ba1": "3 Bi at 3.48 Å, 2 Ga at 3.60 Å and 6 Ba at 4.25 Å", "Ba2": "9 Ga (3 at 3.48 and 6 at 3.55 Å), 1 Bi at 3.63 Å and 4 Ba (3 at 3.68 and 1 at 3.74 Å)", "Ba3": "6 Ga (3 at 3.45 and 3 at 3.67 Å), 6 Ba (3 at 3.68 and 3 at 4.25 Å) and 3 Bi at 4.25 Å", "Ga1": "3 Ga at 2.68 Å and 7 Ba (3 at 3.48, 1 at 3.60 and 3 at 3.67 Å)", "Ga2": "6 Ga (2 at 2.68, 2 at 2.75 and 2 at 3.28 Å) and 6 Ba (2 at 3.45 and 4 at 3.55 Å) [distorted icosahedron]", "Bi": "11 Ba (3 at 3.48, 2 at 3.63 and 6 at 4.25 Å)"}, "lowest_mixture_of_other_formulas": [{"formula": "Ba5Ga6", "space_group": "P6_3/mcm", "share_of_atoms": 0.417, "formation_energy_eV_per_atom": -0.515, "structure_is_from": "the Materials Project"}, {"formula": "BaGa2", "space_group": "P6/mmm", "share_of_atoms": 0.341, "formation_energy_eV_per_atom": -0.577, "structure_is_from": "the Materials Project"}, {"formula": "Ba5Bi3", "space_group": "P6_3/mcm", "share_of_atoms": 0.242, "formation_energy_eV_per_atom": -1.145, "structure_is_from": "the Materials Project"}], "energy_above_that_mixture_meV_per_atom": 16}, "notes_on_the_results": {"notes": ["The relaxed crystal is itself among the listed phases, one built by analogy with a form of Ba₅Ga₅Pb.", "No moments survive from a start with parallel spins.", "It has no gap, as the valence and conduction bands overlap, by at least 0.22 eV.", "With spin–orbit coupling it has no gap, as the valence and conduction bands overlap by at least 0.25 eV. Without it there is none, as they overlap by at least 0.22 eV. The two overlaps come from different k-points, so a change in them needn't all be the coupling's."]}, "run_times": {"relaxation_and_ground_state": ["The learned potential PET-MAD, first guess at the structure, which DFT may not use (11 atoms): 12 s on 4 vCPUs (AMD EPYC).", "r²SCAN single point, 4 runs (11 atoms): from 14 s (144 k-points, light settings) to 25 s (144 k-points, spin-polarised, light settings) on 4 vCPUs (AMD EPYC), summing to 81 s.", "r²SCAN relaxation (11 atoms, 144 k-points, 6 steps): 12 s on 16 vCPUs (AMD EPYC).", "r²SCAN single point with band energies, 2 runs (11 atoms, 196 k-points): 16 s (bands at 84 k-points) and 21 s (bands at 220 k-points) on 16 vCPUs (AMD EPYC).", "r²SCAN single point with band energies (11 atoms, 196 k-points, bands at 17 k-points): 23 s on 4 vCPUs (AMD EPYC).", "r²SCAN single point with density of states (11 atoms, 75 k-points, 600-point k-mesh for the density of states): 28 s on 4 vCPUs (AMD EPYC).", "r²SCAN+SOC single point with density of states (11 atoms, 75 k-points, 600-point k-mesh for the density of states): 28 s on 16 vCPUs (AMD EPYC).", "r²SCAN+SOC single point with band energies (11 atoms, 75 k-points, bands at 10 k-points): 19 s on 16 vCPUs (AMD EPYC).", "Together these used 35 vCPU-minutes."]}}